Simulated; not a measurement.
{"formula": "CdSnAs2", "space_group": "I-42d", "property": "dilute substitutional solute", "of": {"solute": "Mn"}, "method": {"name": "r²SCAN+rVV10 supercell, relaxed in a fixed cell and corrected for its strain", "program": "dft", "known_error": "In pure non-magnetic metals, plain r²SCAN missed 22 measured heats of solution by 0.13 eV on average and up to 0.5, 32 changes of volume by 0.6 Å³ and up to 3.8, with transition metals' the worst, and 18 bindings with a vacancy by 0.07 eV and up to 0.2, and all three heats at saturation were 0.3 to 0.7 eV too high; no compound was checked."}, "notes": ["One atom of Mn took the place of one of Cd or Sn or As in a supercell of 48 atoms that repeats every 11.4 Å, and the atoms were relaxed in the fixed cell. Each of three unlike sites was calculated.", "The values leave out spin–orbit coupling."], "caution": "Some of these results are doubtful; see the notes after them.", "values": {"replaces": "Cd", "heat_of_solution_from_its_element_eV": -0.6, "chemical_potential_of_the_replaced_atom_for_that_heat_from_its_element_eV": -0.52, "heat_of_solution_at_saturation_eV": 0.29, "change_of_volume_Å3_per_solute_atom": -7.4, "solute_moment_μB": 4.2}, "structure": {"cell": {"a": 6.116, "c": 11.964}, "sites": [["Cd", "4a", 0, 0, 0], ["Sn", "4b", 0, 0, 0.5], ["As", "8d", 0.2541, 0.25, 0.125]], "relaxed_in": "r²SCAN+rVV10", "starting_structure": "a calculated one from the Materials Project"}, "ground_state": {"method": "r²SCAN+rVV10", "program": "dft", "energy_above_hull_meV_per_atom": 0, "magnetic_order": "none"}, "notes_on_the_results": {"notes": ["Its heat of solution on Cd is −0.60 eV, counted from antiferromagnetic δ-Mn (space group Im-3m, lower in r²SCAN+rVV10 than its usual form), so dissolving it gives off heat. That is for the growth of the host that favours the solute most, with a chemical potential, counted from the element at 0 K, of −0.52 eV for Cd, in equilibrium with solid SnAs from the Materials Project and solid SnAs₃ (structure by analogy). The heat would be 0.46 eV on Sn and 2.27 eV on As, in the growth that favours each. So those differences needn't be site preferences. The Mn prefers the site of Cd to that of Sn by 1.24 eV where the host is grown poorest in Cd, the site of Cd to that of Sn by 0.94 eV where it is poorest in Sn, and the site of Cd to that of Sn by 0.89 eV where it is poorest in As. At saturation the heat on Cd is 0.29 eV, with chemical potentials, counted from the elements at 0 K, of −0.81 eV for Mn and −0.44 eV for Cd, in equilibrium with solid MnAs from the Materials Project and solid SnAs from the Materials Project. The higher the heat at saturation, the less dissolves.", "With the Mn on Cd, relaxing moves the nearest atoms: 4 As by 0.10 Å inwards. The Mn stays on the site, and as nearest neighbours has 4 As at 2.55 Å. By the cell's stress and the host's bulk modulus, each atom of Mn would shrink the crystal by 7.4 Å³, or 26% of a mean atom's volume. The Mn has a moment of 4.18 μB. A real solute's may fluctuate or be screened, which this calculation can't show, and its size and heat depend on it. The cell has a net moment of 4.99 μB, along the solute's.", "On Sn the Mn would change the volume by −13.6 Å³, has a moment of 3.74 μB, and has 4 As at 2.46 Å. On As it would change the volume by −7.1 Å³, ends 0.98 Å off the site, has a moment of 4.12 μB, and has 2 Sn at 2.71 to 2.90 Å, 2 Cd at 2.76 to 2.82 Å and 1 As at 2.88 Å.", "No site between the atoms was calculated. Each cell was relaxed again after the Mn had been pushed 0.3 Å off its place, so that no symmetry could hold it. That gained no more than 0.02 eV. A lower form may still have been missed. Zero-point motion and the entropy of vibrations are left out.", "Only the neutral solute was calculated. The host's bands only touch or overlap slightly, so the real crystal may have a gap, and a charged solute may then cost less.", "The remaining notes are on the crystal's structure and ground state.", "The ground state's bands, in r²SCAN+rVV10, touch or overlap only slightly, and that functional can close a real gap."]}, "run_times": {"this_property": ["Choice of a supercell: 3 s on 16 vCPUs (AMD EPYC).", "r²SCAN+rVV10 single point (8 atoms, 720 k-points): 41 s on 16 vCPUs (AMD EPYC).", "r²SCAN+rVV10 single point, 8 runs: from 35 s (8 atoms, 720 k-points) to 9.4 min (48 atoms, 120 k-points, spin-polarised) on 16 vCPUs (AMD EPYC), summing to 30 min.", "r²SCAN+rVV10 relaxation in a fixed cell, 12 runs (48 atoms, 12 k-points): from 42 s (4 steps) to 4.7 min (spin-polarised, 11 steps) on 16 vCPUs (AMD EPYC), summing to 22 min.", "Together these used 14 vCPU-hours.", "Its runs, timed or not, include those on the perfect crystal, but not any shared ones behind its elements' energies and its competing phases."]}}